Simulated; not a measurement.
{"formula": "LaCu2Sb2O4Te2", "space_group": "I4/mmm", "property": "Mössbauer parameters", "of": {"nucleus": "121Sb"}, "method": {"name": "r²SCAN+rVV10", "program": "dft", "known_error": "In our tests its isomer shifts missed 16 measured ones by 0.5 mm/s on average, and its quadrupole couplings missed 83 measured ones of various elements, three of them Sb's, by 10% in the median."}, "notes": ["The parameters are for atoms at rest. Velocities are for the γ ray of 37.13 keV. The coupling is eQVzz, for the ground level's tabulated quadrupole moment Q of −543 mb (Stone, IAEA, INDC(NDS)-0833, 2021).", "The isomer shift is against InSb, from the density at the nucleus by a straight line that is fitted to the measured shifts of 16 sites. In our tests that line put InSb itself at +0.47 mm/s, and not at zero. How well it ranks similar crystals hasn't been tested.", "Spin–orbit coupling is left out, which can move the gradients at and beside Sb and Te. In our tests it moved some heavy elements' by next to nothing, and Bi's in Bi₂Se₃ by over half."], "structure": {"cell": {"a": 3.892, "c": 26.271}, "sites": [["La", "2a", 0, 0, 0], ["Cu", "4d", 0, 0.5, 0.25], ["Sb", "4e", 0, 0, 0.4041], ["O", "8g", 0, 0.5, 0.0586], ["Te", "4e", 0, 0, 0.1848]], "relaxed_in": "r²SCAN+rVV10", "starting_structure": "a calculated one from the Alexandria database"}, "values": {"sites": {"Sb": {"isomer_shift_mm_per_s": -6.06, "quadrupole_coupling_mm_per_s": 8.28, "Vzz_1e21_V_per_m2": -18.9, "asymmetry": 0, "Vzz_axis": "along c"}}}, "ground_state": {"method": "r²SCAN+rVV10", "program": "dft", "energy_above_hull_meV_per_atom": 46, "magnetic_order": "none"}, "notes_on_the_results": {"notes": ["By Löwdin's projections, Sb's valence shell holds 1.78 s and 1.93 p electrons, of which the p orbital along the axis of Vzz holds 0.80 electrons, and the two across it 0.57 each on average. These counts move charge from anions to cations, so they compare only between sites with like neighbours, and to about 0.03 electron. In our tests such counts followed large changes of a gradient, but not always those of about 10%. In a few test crystals an s electron was worth about −19 mm/s of shift, and a p electron +1."]}, "run_times": {"this_property": ["r²SCAN+rVV10 single point with electric field gradients (11 atoms, 1,024 k-points): 14 s on 16 vCPUs (AMD EPYC).", "r²SCAN+rVV10 single point with electric field gradients (11 atoms, 484 k-points): 33 s on 4 vCPUs (AMD EPYC).", "r²SCAN+rVV10 single point (11 atoms, 484 k-points): 42 s on 4 vCPUs (AMD EPYC).", "Together these used 8.7 vCPU-minutes."]}}